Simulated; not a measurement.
{"formula": "CaCu2SiSe4", "space_group": "I-42m", "property": "piezoelectric response", "method": {"name": "r²SCAN, from the Berry phases and stresses of strained cells, the Born charges and the vibrations at Γ, at 0 K", "program": "dft", "known_error": "In our tests of r²SCAN on three crystals like wurtzite, d₃₃ was 2 to 20% from the measured one, and a soft crystal's coefficients, or those whose electrons' and atoms' parts largely cancel, can be much further off."}, "notes": ["The coefficients are the independent ones of one domain, in Voigt's notation, with x along a and y in the plane of a and b. e is for a held strain, and d for a free crystal. Both change sign in the inverted crystal.", "The remaining notes are on the crystal's structure and ground state.", "r²SCAN puts Cu's and Ag's filled d levels too high, so such a compound's gap is typically 0.6 to 1.1 eV too narrow, and can close."], "structure": {"cell": {"a": 6.155, "c": 9.747}, "sites": [["Ca", "2a", 0, 0, 0], ["Cu", "4d", 0, 0.5, 0.25], ["Si", "2b", 0, 0, 0.5], ["Se", "8i", 0.2103, 0.2103, 0.3605]], "relaxed_in": "r²SCAN", "starting_structure": "a calculated one from the Alexandria database"}, "values": {"largest_longitudinal_e_C_per_m2": 0.53, "largest_longitudinal_d_pC_per_N": 21.3, "largest_shear_d_pC_per_N": 87.0, "size_of_hydrostatic_d_pC_per_N": 0.0, "largest_longitudinal_g_mV_m_per_N": 186, "largest_thickness_coupling_k2_percent": 3.6, "largest_shear_thickness_coupling_k2_percent": 18.7, "largest_clamped_film_e31f_C_per_m2": 0.99, "largest_harvesting_figure_GPa": 9.7, "e_C_per_m2": {"e14": -0.24, "e36": -0.88}, "d_pC_per_N": {"d14": -11.9, "d36": -87.0}, "elastic_constants_GPa": {"C11": 89.7, "C12": 61.8, "C13": 51.4, "C33": 48.5, "C44": 20.6, "C66": 10.1}}, "ground_state": {"method": "r²SCAN", "program": "dft", "energy_above_hull_meV_per_atom": 64, "magnetic_order": "none"}, "notes_on_the_results": {"notes": ["The longitudinal e is largest in size along (x, y, z) = (0.58, 0.58, 0.58), at −0.53 C/m². Of that, +0.55 comes from the electrons with the atoms held, and −1.08 from the atoms' shifts.", "A plate's most nearly longitudinal thickness vibration has a coupling k² of up to 3.6%, with the plate's normal along (x, y, z) = (0.55, 0.55, 0.63). Along it, the static permittivity with the cell held is 10.4, and the stiffness against stretching is 83 GPa. A shear thickness vibration's k² is up to 18.7%, with the normal along (x, y, z) = (0.78, 0.00, 0.63). Its motion is along (x, y, z) = (0.00, 1.00, 0.00), with an e of 0.55 C/m² in size and a stiffness at zero field of 14.2 GPa. The static permittivity along that normal is 10.4.", "In a film that its substrate holds in the plane, the transverse coefficient e₃₁,f, which is the charge on its faces for a stretch in the plane, is up to 0.99 C/m² in size, with the film's normal along (x, y, z) = (0.52, 0.52, 0.67). With that normal, e₃₁,f is +0.99 C/m² for a stretch along (x, y, z) = (0.71, −0.71, 0.00), against +0.36 for one across that. Of the +0.99, −0.71 comes from the electrons with the atoms held, and +1.70 from the atoms' shifts. The harvesting figure e₃₁,f²/ε is up to 9.7 GPa, with the normal along (x, y, z) = (0.54, 0.54, 0.65), where the film's relative permittivity is 11.4.", "In size, the largest longitudinal d is 21.3 pC/N, along (x, y, z) = (0.58, 0.58, 0.58). The largest voltage coefficient g of a plate with electrodes on its faces, which is d over the free crystal's permittivity, both along its normal, is 186 mV m/N, along (x, y, z) = (0.62, 0.62, 0.49). The largest shear coefficient of any cut is 87.0 pC/N in size, with the field along c, and the shear in the plane normal to the field. The crystal isn't polar, so an equal pressure on all sides gives no polarisation."]}, "run_times": {"this_property": ["r²SCAN DFPT Γ-point phonons, permittivity and Born charges with their ground state (8 atoms, 75 k-points, further k-points of its own for the field's response): 53 s on 16 vCPUs (Intel Xeon).", "r²SCAN single point with Berry-phase polarisation, 5 runs (8 atoms, 6×6×6 k-mesh): 21 to 38 s each on 4 vCPUs (Intel Xeon), summing to 2.4 min.", "Together these used 24 vCPU-minutes."]}}